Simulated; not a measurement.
{"formula": "Tl3Bi2MnSe6", "space_group": "C2/m", "property": "relaxed structure and formation energy", "method": {"name": "r²SCAN+rVV10", "program": "dft"}, "notes": ["A learned potential took the relaxation's first steps, and DFT finished it. No distortion of lower symmetry was looked for, except any that an order of spins or orbitals brings, so the crystal may be unstable against one.", "The values with spin–orbit coupling rest on a further run, with no atom moved and the spins started along c. All the others leave it out. In our tests on four compounds of Pb, formation energies lay 0.12 eV per atom below measured enthalpies on average without the coupling, and 0.03 below with it.", "The hull is built from a list of measured and predicted phases of these elements, in the same method. Most of those were relaxed by a learned potential and then loosely by DFT, which in a few left the potential's cell as it was.", "In our tests the cohesive energies of 22 transition metals missed by 0.4 eV per atom on average, and a compound carries its elements' errors in proportion.", "Without spin–orbit coupling, which lowers free atoms of Tl, Pb, Bi and Po, the cohesive energy is too high.", "The states at the Fermi level are averaged over about 0.1 eV.", "A label such as Tl1 counts that element's sites, in the structure's order.", "Our list of phases has no other structure of this formula, so none was compared.", "Without a U, r²SCAN+rVV10 can turn an insulating sulfide or selenide with moments into a metal, as r²SCAN did GaV₄S₈ in our tests, though most such metals had no gap in HSE06 either.", "r²SCAN+rVV10 can give a metal moments that are too large, or that the real one lacks, and can choose the wrong order."], "values": {"formation_energy_eV_per_atom": -0.536, "energy_above_hull_meV_per_atom": 25, "cohesive_energy_eV_per_atom": 3.19, "band_gap_eV": 0.0, "states_at_fermi_level_per_eV_per_atom": 0.31, "unenhanced_sommerfeld_coefficient_mJ_per_K2_per_mol_of_atoms": 0.74, "density_g_per_cm3": 7.92, "volume_Å3_per_atom": 27.26, "magnetic_order": "ferromagnetic", "kind_of_order_is_decided_in_this_method": true, "net_moment_μB_per_formula_unit": 4.1, "formation_energy_with_spin_orbit_eV_per_atom": -0.46, "band_gap_with_spin_orbit_eV": 0.0, "states_at_fermi_level_with_spin_orbit_per_eV_per_atom": 0.32, "dimensions_of_bonding": 3, "is_polar": false, "nearest_neighbours_Å": {"Mn–Se": 2.66, "Bi–Se": 2.93, "Tl–Se": 3.15}, "neighbours": {"Tl1": "6 Se (4 at 3.15 and 2 at 3.29 Å) [TlSe₆ octahedron, angles 73 to 107°]", "Tl2": "6 Se (2 at 3.17, 2 at 3.18 and 2 at 3.29 Å) [TlSe₆ octahedron, angles 74 to 103°]", "Bi": "6 Se (4 at 2.93 and 2 at 2.94 Å) [BiSe₆ octahedron, angles 79 to 95°]", "Mn": "6 Se (4 at 2.66 and 2 at 2.75 Å) [MnSe₆ octahedron]", "Se1": "1 Mn at 2.75 Å, 2 Bi at 2.94 Å and 3 Tl (2 at 3.18 and 1 at 3.29 Å)", "Se2": "1 Mn at 2.66 Å, 2 Bi at 2.93 Å and 3 Tl (1 at 3.15, 1 at 3.17 and 1 at 3.29 Å)"}, "shortest_distances_of_other_pairs_Å": {"Tl–Tl": 3.99}, "lowest_mixture_of_other_formulas": [{"formula": "TlBiSe2", "space_group": "R-3m", "share_of_atoms": 0.667, "formation_energy_eV_per_atom": -0.505, "structure_is_from": "the Materials Project"}, {"formula": "TlMnSe2", "space_group": "R-3m", "share_of_atoms": 0.333, "formation_energy_eV_per_atom": -0.674, "structure_is_from": "OQMD"}], "energy_above_that_mixture_meV_per_atom": 25}, "structure": {"cell": {"a": 7.17, "b": 12.345, "c": 7.768, "beta": 107.93}, "sites": [["Tl", "2a", 0, 0, 0], ["Tl", "4g", 0, 0.323, 0], ["Bi", "4h", 0, 0.1646, 0.5], ["Mn", "2d", 0, 0.5, 0.5], ["Se", "4i", 0.2636, 0, 0.7196], ["Se", "8j", 0.2207, 0.3475, 0.7064]], "relaxed_in": "r²SCAN+rVV10", "before_relaxation": {"source": "a calculated one from the Alexandria database", "space_group": "C2/m", "cell": {"a": 7.248, "b": 12.419, "c": 7.934, "beta": 107.57}, "sites": [["Tl", "2a", 0, 0, 0], ["Tl", "4g", 0, 0.3239, 0], ["Bi", "4h", 0, 0.1648, 0.5], ["Mn", "2d", 0, 0.5, 0.5], ["Se", "4i", 0.2667, 0, 0.7141], ["Se", "8j", 0.2145, 0.3508, 0.6991]]}}, "notes_on_the_results": {"notes": ["Through its 6 Se, each Tl shares edges with 6 Tl, 4 Bi and 2 Mn, and corners with 4 Bi and 2 Mn. Through its 6 Se, Bi shares edges with 6 Tl, 3 Bi and 3 Mn, and corners with 6 Tl. Through its 6 Se, Mn shares edges with 6 Tl and 6 Bi, and corners with 6 Tl.", "The formation energy is relative to hcp Tl, rhombohedral Bi, antiferromagnetic δ-Mn (lower in r²SCAN+rVV10 than its usual form) and trigonal Se.", "Its Fermi level lies about 0.6 eV below a gap of about 0.5 eV, with 1 hole between them for every 12 atoms."], "on_the_method": {"known_error": "On compounds with a large volume per atom in our tests, it missed measured formation enthalpies by 0.06 eV per atom and volumes by 1.7% on average. Its competing phases and elements may have used any of our builds. Put on one zero, their energies agreed within 0.13 meV per atom in nine of ten, but about one magnetic run in fifty ended in another state."}}, "run_times": {"relaxation_and_ground_state": ["The learned potential PET-OMat, first guess at the structure, which DFT may not use (12 atoms): 7 s on 4 vCPUs (AMD EPYC).", "r²SCAN+rVV10 single point (12 atoms, 30 k-points, spin-polarised): 34 s on 4 vCPUs (Intel Xeon).", "r²SCAN+rVV10 single point, 11 runs (spin-polarised, light settings): from 13 s (12 atoms, 96 k-points) to 98 s (48 atoms, 32 k-points) on 16 vCPUs (Intel Xeon), summing to 5.9 min.", "r²SCAN+rVV10 relaxation, 3 runs (spin-polarised): from 49 s (12 atoms, 120 k-points, 8 steps) to 2.6 min (24 atoms, 140 k-points, 5 steps) on 16 vCPUs (Intel Xeon), summing to 4.5 min.", "r²SCAN+rVV10 single point with band energies, 3 runs (12 atoms, 294 k-points, spin-polarised): from 37 s (bands at 50 k-points) to 1.7 min (bands at 215 k-points) on 16 vCPUs (Intel Xeon), summing to 3.0 min.", "r²SCAN+rVV10 single point with density of states (12 atoms, 63 k-points, 504-point k-mesh for the density of states, spin-polarised): 15 s on 16 vCPUs (AMD EPYC).", "r²SCAN+rVV10+SOC single point with density of states (12 atoms, 63 k-points, 504-point k-mesh for the density of states): 2.7 min on 16 vCPUs (Intel Xeon).", "Together these used 4.4 vCPU-hours."]}}